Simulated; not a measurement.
{"formula": "RhPd4Ag", "space_group": "Fddd", "property": "Bader charges", "method": {"name": "r²SCAN, with Bader's analysis of the density", "program": "our DFT code", "known_error": "In our tests on over 100 crystals, our DFT code's and VASP's mean charges of an element differed by 0.01 e in the median, and by about 0.3 e at most, in perchlorates, where our DFT code's match a calculation with all the electrons."}, "notes": ["A Bader charge is not an oxidation state: in a salt it's usually smaller, and in an alloy it also counts how the atoms share the space.", "Our own script averages the atoms' charges, and gives any maximum of the density on a bond between two like atoms of a non-metal or metalloid to those atoms.", "Electrons between the atoms, as in an electride, count as an atom's unless the density has a maximum there.", "The remaining notes are on the crystal's structure and ground state.", "r²SCAN can give a metal moments that are too large, or that the real one lacks, and can choose the wrong order."], "caution": "The crystal's structure or ground state is in some doubt; see the notes after the results.", "values": {"mean_charges_e": {"Rh": 0.1, "Pd": -0.06, "Ag": 0.14}, "mean_basin_volumes_Å3": {"Rh": 15.2, "Pd": 15.3, "Ag": 14.6}}, "structure": {"origin_choice": 2, "cell": {"a": 5.553, "b": 7.872, "c": 16.634}, "sites": [["Rh", "8a", 0.125, 0.125, 0.125], ["Pd", "16g", 0.125, 0.125, 0.29], ["Pd", "16g", 0.125, 0.125, 0.456], ["Ag", "8b", 0.125, 0.125, 0.625]], "relaxed_in": "r²SCAN", "starting_structure": "a calculated one from the Alexandria database"}, "ground_state": {"method": "r²SCAN", "program": "our DFT code", "energy_above_hull_meV_per_atom": 75, "magnetic_order": "ferromagnetic"}, "notes_on_the_results": {"notes": ["The remaining notes are on the crystal's structure and ground state.", "The ground state leaves out spin–orbit coupling, which is strong on Rh, and can change or remove the moments, and with them the order and any gap."]}, "run_times": {"this_property": ["Our DFT code, r²SCAN single point with Bader charges (12 atoms, 495 k-points, spin-polarised): 66 s on 16 vCPUs (Intel Xeon)."]}}